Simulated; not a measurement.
{"formula": "Bi4Te5S", "space_group": "Cm", "property": "effective masses", "method": {"name": "r²SCAN+rVV10 without spin–orbit coupling or phonons, as the bare bands' conductivity masses, averaged over each edge's carriers at 300 K", "program": "The DFT code and BoltzTraP2 26.3.1", "known_error": "In our tests on two lead chalcogenides, of whose gaps spin–orbit coupling takes much, masses without it were about four times the measured ones or more."}, "notes": ["The layers lie in the bc plane.", "A carrier's mass is the harmonic mean over directions.", "The distance to the next band is the least at one k-point, among the states within 0.1 eV of the edge.", "The remaining notes are on the crystal's structure and ground state.", "Without spin–orbit coupling, the gap in r²SCAN+rVV10 of a compound of Pb, Bi or Po can be far wider than the real one, as it is in PbTe and Bi₂Te₃.", "With spin–orbit coupling a gap in r²SCAN+rVV10 is usually too narrow, so it needn't be nearer the real one than the gap without."], "caution": "Some of these results are doubtful; see the notes after them.", "structure": {"cell": {"a": 20.866, "b": 4.335, "c": 7.49, "beta": 97.09}, "sites": [["Bi", "2a", 0, 0, 0], ["Bi", "2a", 0.2017, 0, 0.4103], ["Bi", "2a", 0.4974, 0, 0.5204], ["Bi", "2a", 0.6968, 0, 0.9108], ["Te", "2a", 0.0997, 0, 0.7068], ["Te", "2a", 0.2827, 0, 0.0997], ["Te", "2a", 0.5962, 0, 0.21], ["Te", "2a", 0.7838, 0, 0.6107], ["Te", "2a", 0.9161, 0, 0.3146], ["S", "2a", 0.4359, 0, 0.8204]], "relaxed_in": "r²SCAN+rVV10", "starting_structure": "a calculated one, made by putting other elements into a structure from the Materials Project or the Crystallography Open Database and relaxing it with the learned potential PET-OMat"}, "values": {"electron_mass_mₑ": 0.22, "electron_masses_by_direction_mₑ": {"along b": 0.14, "along c": 0.18, "normal to the bc plane": 1.1}, "electron_mass_within_layers_mₑ": 0.15, "electron_density_of_states_mass_mₑ": 0.26, "effective_density_of_conduction_states_at_300_K_per_cm3": 3.3e+18, "conduction_bottom_at": "Γ", "distance_to_the_next_conduction_band_eV": 0.31, "hole_mass_mₑ": 0.25, "hole_masses_by_direction_mₑ": {"along b": 0.15, "at 20° from the normal to the ab plane": 0.26, "at 2° from [10−1]": 0.65}, "hole_mass_within_layers_mₑ": 0.2, "hole_density_of_states_mass_mₑ": 0.26, "effective_density_of_valence_states_at_300_K_per_cm3": 3.3e+18, "valence_top_at": "Γ", "distance_to_the_next_valence_band_eV": 0.65}, "ground_state": {"method": "r²SCAN+rVV10", "program": "dft", "energy_above_hull_meV_per_atom": 28, "magnetic_order": "none"}, "notes_on_the_results": {"notes": ["Spin–orbit coupling, which is left out, takes much of HSE06's gap, so the real masses may be far from these, and even several times lighter.", "With spin–orbit coupling HSE06 leaves little or no gap, so the real crystal may be a semimetal without these band edges."]}, "run_times": {"this_property": ["r²SCAN+rVV10 single point with band energies, 6 runs (10 atoms, 80 k-points): from 12 s (bands at 51 k-points) to 35 s (bands at 261 k-points) on 16 vCPUs (AMD EPYC), summing to 2.8 min.", "BoltzTraP2, band interpolation and Boltzmann transport (10 atoms, 6 bands, 810 irreducible k-points): 30 s on 4 vCPUs (AMD EPYC).", "Together these used 46 vCPU-minutes."]}}